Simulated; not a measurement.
{"formula": "EuMg2Sb2", "space_group": "P-3m1", "property": "altermagnetism and spin splitting", "method": {"name": "r²SCAN+rVV10", "program": "dft", "known_error": "Its classing of a given order agreed with a second analysis for all 137 antiferromagnets in our tests, so it is as sure as the calculated order and structure."}, "notes": ["These values belong to the calculated collinear order, which may well not be the real one, and another order would have others.", "The values leave out spin–orbit coupling.", "The remaining notes are on the crystal's structure and ground state.", "r²SCAN can make the volume of a compound of divalent Eu 5% too small.", "r²SCAN puts europium's filled 4f states too high, so the real gap may be much wider than r²SCAN's.", "With spin–orbit coupling a gap in r²SCAN+rVV10 is usually too narrow, so it needn't be nearer the real one than the gap without.", "r²SCAN+rVV10 can choose the wrong magnetic order, or give one to a crystal that really has none."], "caution": "The crystal's structure or ground state is in some doubt; see the notes after the results.", "structure": {"cell": {"a": 4.684, "c": 7.655}, "sites": [["Eu", "1a", 0, 0, 0], ["Mg", "2d", "1/3", "2/3", 0.3695], ["Sb", "2d", "1/3", "2/3", 0.7487]], "relaxed_in": "r²SCAN+rVV10", "starting_structure": "a measured one from the Crystallography Open Database"}, "values": {"is_altermagnet": false, "largest_spin_moment_within_a_sphere_μB": 6.92}, "ground_state": {"method": "r²SCAN+rVV10", "program": "dft", "energy_above_hull_meV_per_atom": 0, "magnetic_order": "antiferromagnetic", "kind_of_order_is_decided_in_this_method": false}, "notes_on_the_results": {"notes": ["In the calculated order, spins are parallel out to 4.68 Å, and opposed in all of the Eu–Eu pairs at 7.65 Å and in none at 8.11 Å. The real crystal's pattern can be another.", "It isn't an altermagnet, since a translation takes one spin's atoms to the other's, which makes the two spins' bands the same at every k-point. None of the orders that were searched is one.", "The remaining notes are on the crystal's structure and ground state.", "The magnetic order is undecided, since the lowest states are too close to rank with confidence."]}}